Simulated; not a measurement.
{"formula": "CuScSnTe2Se", "space_group": "Cmcm", "property": "refractive index and optical absorption", "method": {"name": "r²SCAN by independent particles, moved to HSE06's gap, without excitons, local fields, phonons or spin–orbit coupling", "program": "dft", "known_error": "In our tests on 54 crystals with direct gaps over 1.2 eV, it missed the refractive index measured below the gap by 3% on average, while Abbe numbers were about a quarter too high, and absorption near the edge was often only half the measured."}, "notes": ["If p, d or f levels of Te form a band edge, spin–orbit coupling mixes them, which can brighten a weak or forbidden transition, though not one that parity forbids.", "The onsets share the error of HSE06's gap. In our tests on 80 compounds of Cu or Ag, HSE06 missed the measured gap by 0.35 eV on average, and was usually too narrow.", "Coordinates of k are in the reciprocal axes of the conventional cell.", "The remaining notes are on the crystal's structure and ground state.", "r²SCAN puts Cu's and Ag's filled d levels too high, so such a compound's gap is typically 0.6 to 1.1 eV too narrow, and can close.", "With spin–orbit coupling a gap in r²SCAN is usually too narrow, so it needn't be nearer the real one than the gap without."], "caution": "Some of these results are doubtful; see the notes after them.", "structure": {"cell": {"a": 4.125, "b": 14.147, "c": 10.214}, "sites": [["Cu", "4c", 0, 0.4777, 0.25], ["Sc", "4a", 0, 0, 0], ["Sn", "4c", 0, 0.7357, 0.25], ["Te", "8f", 0, 0.3573, 0.0584], ["Se", "4c", 0, 0.0728, 0.25]], "relaxed_in": "r²SCAN", "starting_structure": "a calculated one from the Open Quantum Materials Database"}, "values": {"refractive_index_at_long_wavelengths": 3.95, "electronic_permittivity": 15.6, "refractive_index_at_589_nm": 5.75, "refractive_index_at_589_nm_by_polarisation": {"along a": 5.68, "along b": 5.51, "along c": 6.13}, "birefringence_at_long_wavelengths": 0.063, "birefringence_at_589_nm": 0.622, "abbe_number": null, "onset_of_direct_absorption_at_1_per_μm_eV": 1.73, "onset_above_band_gap_eV": 0.44, "onset_of_direct_absorption_at_10_per_μm_eV": 1.83, "direct_absorption_at_589_nm_per_μm": 34, "efficiency_of_an_ideal_solar_cell_0.5_μm_thick_by_direct_absorption_percent": 20.3}, "ground_state": {"method": "r²SCAN", "program": "dft", "energy_above_hull_meV_per_atom": 103, "magnetic_order": "none"}, "notes_on_the_results": {"notes": ["Every transition is moved up by 0.44 eV, which makes the least direct gap 1.48 eV, as in HSE06. The band gap in HSE06 is 1.29 eV, and without phonons nothing is absorbed between the two.", "The transition across r²SCAN's least direct gap, at the zone-boundary point k = (0, 1, 0), is weak: its Kane energy 2|p|²/m is 0.02 eV, as a mean over polarisations (0.00 along a, 0.00 along b and 0.05 along c). The first transition at that point whose mean Kane energy is 1 eV or more lies 0.49 eV higher.", "The polarisations' onsets lie close together: their spread, from where one reaches 1 per μm to where all do, is 0.04 eV.", "Up to 8 eV, the mean ε₂, smoothed by 0.1 eV, has a peak of 30 at 2.8 eV.", "Light of 589 nm lies above the direct gap, so the index there is the real part of a complex one, which we haven't tested and which can change fast with the wavelength. The mean index doesn't rise from 656 nm to 486, where it is 5.61 and 4.70, so it has no Abbe number.", "Sunlight (AM1.5G) offers 36.0 mA/cm² above the band gap of 1.29 eV, of which a film 500 nm thick on a mirror, with no reflection at its front, absorbs 22.4 by direct transitions. With only the radiative loss of a perfect absorber with that gap, a film's efficiency would be 20.3%.", "Spin–orbit coupling, which is left out, narrows the least direct gap by 0.14 eV, and may move the onsets by as much."]}, "run_times": {"this_property": ["HSE06 single point with band energies (12 atoms, 81 k-points, bands at 10 k-points): 46 s on 16 vCPUs (AMD EPYC).", "HSE06 single point (12 atoms, 81 k-points): 32 s on 16 vCPUs (AMD EPYC).", "r²SCAN single point with independent-particle optics (12 atoms, 120 k-points, 60-point k-mesh for the optics, 157 bands, k·p interpolation between the k-points): 97 s on 4 vCPUs (AMD EPYC).", "r²SCAN single point with independent-particle optics (12 atoms, 120 k-points, 1 k-point for the optics, 29 empty bands): 43 s on 4 vCPUs (AMD EPYC).", "Together these used 30 vCPU-minutes."]}}